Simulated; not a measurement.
{"formula": "K4CdAs2", "space_group": "R-3m", "property": "relaxed structure and formation energy", "method": {"name": "r²SCAN+rVV10", "program": "dft", "known_error": "On compounds with a large volume per atom in our tests, it missed measured formation enthalpies by 0.06 eV per atom and volumes by 1.7% on average. Its competing phases and elements may have used one too. Put on one zero, their energies agreed within 0.13 meV per atom in nine of ten, but about one magnetic run in fifty ended in another state."}, "notes": ["A learned potential took the relaxation's first steps, and DFT finished it. No distortion of lower symmetry was looked for, except any that an order of spins or orbitals brings, so the crystal may be unstable against one.", "The hull is built from a list of measured and predicted phases of these elements, in the same method. Most of those were relaxed by a learned potential and then loosely by DFT, which in a few left the potential's cell as it was.", "A label such as K1 counts that element's sites, in the structure's order.", "The formation energy is relative to bcc K, hcp Cd and grey As.", "Our list of phases has no other structure of this formula, so none was compared."], "caution": "Some of these results are doubtful; see the notes after them.", "values": {"formation_energy_eV_per_atom": -0.532, "energy_above_hull_meV_per_atom": 0, "cohesive_energy_eV_per_atom": 2.12, "band_gap_eV": 0.96, "gap_is_direct": false, "least_direct_gap_eV": 1.05, "density_g_per_cm3": 2.64, "volume_Å3_per_atom": 37.59, "magnetic_order": "none", "dimensions_of_bonding": 3, "is_polar": false, "nearest_neighbours_Å": {"Cd–As": 2.48, "K–As": 3.28}, "neighbours": {"K1": "4 As (1 at 3.28 and 3 at 3.46 Å) [KAs₄ tetrahedron]", "K2": "3 As at 3.43 Å [KAs₃, with angles of 114°]", "Cd": "2 As at 2.48 Å (180° apart)", "As": "1 Cd at 2.48 Å and 7 K (1 at 3.28, 3 at 3.43 and 3 at 3.46 Å) [AsCdK₇ cube]"}, "shortest_distances_of_other_pairs_Å": {"K–Cd": 3.68, "K–K": 3.81}, "lowest_mixture_of_other_formulas": [{"formula": "K3As", "space_group": "P6_3/mmc", "share_of_atoms": 0.571, "formation_energy_eV_per_atom": -0.468, "structure_is_from": "the Materials Project"}, {"formula": "KCdAs", "space_group": "P4/nmm", "share_of_atoms": 0.429, "formation_energy_eV_per_atom": -0.555, "structure_is_from": "the Materials Project"}], "energy_above_that_mixture_meV_per_atom": -27}, "measured": ["Measured at an unlisted temperature: a = 5.797 Å and c = 27.724 Å (Zeitschrift für Kristallographie, 1991; COD 1008853). The relaxed volume is 2.2% smaller. In the measured cell, the relaxed fractional coordinates put every atom within 0.02 Å of its measured place.", "Measured: volume 38.42 Å³/atom (diffraction)."], "structure": {"cell": {"a": 5.74, "c": 27.667}, "sites": [["K", "6c", 0, 0, 0.208], ["K", "6c", 0, 0, 0.391], ["Cd", "3a", 0, 0, 0], ["As", "6c", 0, 0, 0.0895]], "relaxed_in": "r²SCAN+rVV10", "before_relaxation": {"source": "a measured one from the Crystallography Open Database", "space_group": "R-3m", "cell": {"a": 5.797, "c": 27.724}, "sites": [["K", "6c", 0, 0, 0.2086], ["K", "6c", 0, 0, 0.3917], ["Cd", "3a", 0, 0, 0], ["As", "6c", 0, 0, 0.0892]]}}, "notes_on_the_results": {"notes": ["The relaxed crystal is itself among the listed phases, one from the Materials Project, and the Materials Project or the COD lists a sample in its space group.", "No moments survive from a start with parallel spins.", "The band gap is indirect, from the zone-boundary point k = (0, 0.5, 1) to Γ. The least direct gap lies at Γ. Here k is in the reciprocal axes of the conventional cell.", "At its size, the gap in r²SCAN+rVV10 is typically 20 to 40% too narrow, by our tests, and can be under half the real one."]}, "run_times": {"relaxation_and_ground_state": ["r²SCAN+rVV10 single point, 2 runs (7 atoms): 9 s (32 k-points, spin-polarised) and 13 s (200 k-points) on 4 vCPUs.", "r²SCAN+rVV10 relaxation, 2 runs (7 atoms): 5 s (196 k-points, 2 steps) and 8 s (108 k-points, 5 steps) on 16 vCPUs (AMD EPYC).", "r²SCAN+rVV10 single point with band energies (7 atoms, 108 k-points, bands at 69 k-points): 7 s on 16 vCPUs (AMD EPYC).", "r²SCAN+rVV10 single point with band energies (7 atoms, 108 k-points, bands at 8 k-points): 8 s on 4 vCPUs (AMD EPYC).", "Together these used 7.3 vCPU-minutes."]}}